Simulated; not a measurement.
{"formula": "Cu2ZnSiTe4", "space_group": "I-42m", "property": "point defect", "of": {"defect": "Al on Si's site"}, "method": {"name": "HSE06 supercell at one k-point, with the atoms relaxed from where r²SCAN+rVV10 left them after a search in PBEsol, and corrected for its size, with r²SCAN+rVV10's changes of energy in a larger supercell of 128 atoms", "program": "VASP 6.6.1, with our DFT code for the band gap and the permittivities, and pydefect 0.10.1 for the correction", "known_error": "Only two deep acceptors' levels were checked, which were 0.06 and 0.13 eV deeper than measured; those tests had no larger supercell and no relaxation in the hybrid."}, "notes": ["Charges from +1 to −1 were calculated, in a supercell of 48 atoms whose images lie 11.1 Å apart. There, at one mean-value k-point, away from Γ, VASP relaxed seven defect structures with PBEsol, and then, with r²SCAN+rVV10, the best at each charge that the defect held. A relaxation stops, often at its first step in the second functional, once it is predicted to gain under 4 meV more in the first or 8 meV in the second, and that gain is counted. One that runs out of steps may have up to 50 meV left. The size correction (after Kumagai and Oba) uses a static permittivity of 12.6 to 12.7 by axis.", "Only the nearest neighbours are listed, so longer bonds may be left out.", "A shallow level's depth isn't the hybrid's own, since the model takes its mass and permittivity from the study in r²SCAN.", "The remaining notes are on the crystal's structure and ground state.", "r²SCAN+rVV10 puts Cu's and Ag's filled d levels too high, so such a compound's gap is typically 0.6 to 1.1 eV too narrow, and can close.", "With spin–orbit coupling a gap in r²SCAN+rVV10 is usually too narrow, so it needn't be nearer the real one than the gap without."], "caution": "Some of these results are doubtful; see the notes after them.", "values": {"host_band_gap_eV": 1.14, "stable_charges": [0, -1], "transition_levels": [{"charges": "0/-1", "above_valence_band_eV": 0.04, "below_conduction_band_eV": 1.1, "kind": "shallow acceptor"}]}, "structure": {"cell": {"a": 5.947, "c": 11.842}, "sites": [["Cu", "4d", 0, 0.5, 0.25], ["Zn", "2a", 0, 0, 0], ["Si", "2b", 0, 0, 0.5], ["Te", "8i", 0.2422, 0.2422, 0.3703]], "relaxed_in": "r²SCAN+rVV10", "starting_structure": "a calculated one from the Materials Project"}, "ground_state": {"method": "r²SCAN+rVV10", "program": "our DFT code", "energy_above_hull_meV_per_atom": 11, "magnetic_order": "none"}, "notes_on_the_results": {"notes": ["VASP then relaxed the perfect cell and two of the defect's structures in HSE06, on the same lattice but without dispersion forces. The perfect cell's atoms moved by up to 0.03 Å, which gained 0.10 eV, and the defect's structures were given the same moves beforehand. The valence-band top is the perfect cell's highest level, moved by r²SCAN's step from its k-point to the true top. The gap of 1.14 eV is HSE06's by our DFT code on r²SCAN's structure, plus the 0.11 eV by which relaxing widened it at the cell's k-point. These values leave out spin–orbit coupling, which narrows the ground state's gap by 0.17 eV.", "With r²SCAN+rVV10, VASP also relaxed the states that are stable or nearly so in a larger supercell, of 128 atoms whose images lie 16.8 Å apart, and corrected them likewise. That changed their energies by +0.01 eV at −1. HSE06 wasn't run in that cell, and its energies at those charges are given the same changes.", "As the Fermi level rises through the gap, the defect's charge goes from 0 to −1. (0/−1) is shallow: no deeper state of its hole was found, and a hydrogen-like model with a calculated band mass of 0.46 free-electron masses binds it by roughly 0.039 eV. No positive state was found to be stable in the gap.", "Counting from the valence-band top, the study from r²SCAN+rVV10's energies, in HSE06's gap of 1.03 eV on r²SCAN's structure, has (0/−1) shallow, about 0.039 eV from the valence-band top by a hydrogen-like model.", "At a charge of −1, it has 4 Te at 2.60 Å, where Si had 4 Te at 2.53 Å.", "In HSE06 some of the charge is in a band at a charge of 0, so that state is left out.", "The defect's own relaxation in HSE06 gained 0.01 eV at −1.", "These further numbers aren't settled. A state at a charge of 0 isn't counted, since some of the charge is in a band. If it is counted, then by HSE06's own states, at 0 and −1, (0/−1) lies 0.19 eV above the valence-band top. The energy of so spread a hole depends on the cell. At its one k-point, the perfect crystal's highest filled level lies 0.14 eV below the valence-band top, and the hole gains up to 0.10 eV by exchange with itself."]}, "run_times": {"this_property": ["Our DFT code, r²SCAN single point, 2 runs (8 atoms): 11 s (200 k-points) and 14 s (75 k-points) on 4 vCPUs (Intel Xeon).", "Our DFT code, r²SCAN single point with band energies, 3 runs (8 atoms): from 9 s (5×5×5 k-mesh, bands at 4 k-points) to 24 s (147 k-points, bands at 70 k-points) on 4 vCPUs (Intel Xeon 6975P-C), summing to 44 s.", "Our DFT code, HSE06 single point with band energies (8 atoms, 75 k-points, bands at 3 k-points): 61 s on 16 vCPUs (AMD EPYC).", "Our DFT code, r²SCAN DFPT Γ-point phonons, permittivity and Born charges with their ground state (8 atoms, 200 k-points, further k-points of its own for the field's response): 5.5 min on 4 vCPUs (Intel Xeon Platinum 8488C).", "pydefect, finite-size charge corrections, 8 runs: 2 to 3 s each on 4 vCPUs, summing to 19 s.", "Its runs, timed or not, include those on the perfect crystal, and the semilocal search for the defect's structures."]}}